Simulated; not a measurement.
{"formula": "Ag2Al2Se3S", "space_group": "C2", "property": "band gap", "method": {"name": "HSE06, without phonons or spin–orbit coupling, but for the values that name the coupling", "program": "dft", "known_error": "In our tests on 80 compounds of Cu or Ag, HSE06 missed the measured gap by 0.35 eV on average, and was usually too narrow."}, "structure": {"cell": {"a": 12.224, "b": 5.982, "c": 5.884, "beta": 118.28}, "sites": [["Ag", "4c", 0.1159, 0, 0.842], ["Al", "4c", 0.1233, 0.4893, 0.3776], ["Se", "2a", 0, 0.707, 0], ["Se", "4c", 0.2539, 0.7352, 0.7203], ["S", "2b", 0, 0.2961, 0.5]], "relaxed_in": "r²SCAN", "starting_structure": "a calculated one from the Open Quantum Materials Database"}, "values": {"band_gap_eV": 2.5, "gap_type": "direct", "valence_top_at": "Γ", "conduction_bottom_at": "Γ", "least_direct_gap_eV": 2.5, "band_gap_with_spin_orbit_eV": 2.48}, "ground_state": {"method": "r²SCAN", "program": "dft", "energy_above_hull_meV_per_atom": 3, "band_gap_eV": 1.96, "magnetic_order": "none"}, "notes_on_the_results": {"notes": ["The gap with spin–orbit coupling is HSE06's, less the 0.02 eV that the coupling takes from the gap in r²SCAN on this structure."]}, "run_times": {"this_property": ["HSE06 single point with band energies (8 atoms, 60 k-points, bands at 3 k-points): 44 s on 16 vCPUs (AMD EPYC).", "r²SCAN+SOC single point with band energies (8 atoms, 60 k-points, with a search for the band edges): 92 s on 16 vCPUs (AMD EPYC).", "Together these used 36 vCPU-minutes.", "Of these, the runs added for a study of the band edges with spin–orbit coupling used 25 vCPU-minutes."]}}